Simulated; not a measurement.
{"title": "Ga(C₂H₅)₃(g) → Ga(C₂H₅)₂* + C₂H₅*, at neighbouring atoms of two dimers in one row (bare Si and bare Si) on otherwise H-covered Si(001)-2×1", "sort": "dissociative adsorption", "process": "epitaxy on Si from the vapour, or its doping, pretreatment or contamination", "equation": "Ga(C₂H₅)₃(g) → Ga(C₂H₅)₂* + C₂H₅*", "surface": "H-covered Si(001)-2×1: rows of dimers, eight to a cell. Each dangling bond bears H, except at the reacting site. The site is neighbouring atoms of two dimers in one row (Si and Si), which are bare. What it costs to uncover a site isn't counted. In the equation, * marks a group on the surface.", "molecules": ["triethylgallium"], "series": [{"series": "dissociative adsorption, as the reaction changes (crystal: Si; face: (001)-2×1; cover of the other sites: H; at neighbouring atoms of two dimers in one row (bare Si and bare Si))", "what_changes": "the reaction", "here": "Ga(C₂H₅)₃(g) → Ga(C₂H₅)₂* + C₂H₅*"}, {"series": "dissociative adsorption, as the site changes (reaction: Ga(C₂H₅)₃(g) → Ga(C₂H₅)₂* + C₂H₅*; crystal: Si; face: (001)-2×1; cover of the other sites: H)", "what_changes": "the site", "here": "at neighbouring atoms of two dimers in one row (bare Si and bare Si)"}], "method": {"slab": "The slab has 7 atomic layers, and was built at the bulk's r²SCAN+rVV10 lattice constants. Its lowest two layers are held, as is the underside's ending of H. The top's reconstruction and cover were chosen, and weren't tested against others. For this record DFT relaxed all but the 64 held atoms of the slab's 158 (Si₁₁₂H₄₆), in a periodic cell of 15.37 by 15.37 Å at 90° (2.36 nm²) that is 30 Å high.", "dft": "Plane-wave PAW DFT in our DFT code, with a cutoff of 510 eV (around which the plane waves fade out), the single k-point (0.25, 0.25), Gaussian smearing of 0.02 eV and a dipole correction. Each gas is one molecule in a box, at the same cutoff. Structures were converged on r²SCAN+rVV10's own forces, to 0.03 eV/Å unless a doubt says otherwise, by our optimiser, in which a learned potential only chooses the next point. Each energy is then a single point with a search for lower electronic states, magnetic ones included. The values in HSE06-D3(BJ), rev-vdW-DF2 and RPBE are such single points on r²SCAN+rVV10's structures, and not those methods' own minima or saddles. RPBE has no dispersion term, so can put a state that dispersion binds, as it does a large adsorbed molecule, far too high.", "search": "Paths were searched with the potential PET-MAD (PET-MAD-S 1.6, learned from r²SCAN without spin), with D3(BJ) added. From 2 choices of reacting atoms it relaxed 111 poses with the bonds half made, tried to climb from 19 of them to saddles, and drove the bonds from 10 other starts, and found 10 paths, repeats included. One of the lowest paths was then tried in DFT. A lower path, or another reaction altogether, may exist. Any barrier between the gas and the path's start wasn't searched for in DFT."}, "known_errors": ["This sort of step missed our check against measurements. Against 3 measured activation energies of hydrides' and HCl's sticking on Si(001) and Ge(001), with zero-point terms added and the lowest of our mechanisms for each, r²SCAN+rVV10 was off by 0.33 eV on average (98% of their mean size), and too low in each. On the same structures the error was 0.26 eV (77%) in HSE06-D3(BJ), 0.21 eV (62%) in rev-vdW-DF2, 0.19 eV (57%) in RPBE. An apparent activation energy of sticking is only a rough measure of the saddle's energy from the gas.", "In 94 random steps of this kind, a second search with two to four times the tries found a path more than 0.1 eV lower, or one with no barrier, in 6, where barriers averaged 1.0 eV. Six slower ones hadn't ended, and neither search can find a mechanism that wasn't among its routes.", "On our structures, mostly of non-metals, VASP's single points repeated 133 of r²SCAN+rVV10's barriers to 0.008 eV on average (1% of their mean size), and 159 reaction energies to 0.012 eV (1%). A finer k-mesh moved such values by under 0.01 eV on average (under 1%), and by 0.17 eV at most.", "Energies are electronic ones, extrapolated to no smearing, with no zero-point, thermal or entropy terms and no spin–orbit coupling. They hold for this slab and coverage, and the slab's size wasn't varied for this case."], "reacting_bonds": {"site_and_mechanism": "Ga(C₂H₅)₂ goes to a surface Si atom and C₂H₅ to the other", "bonds_to_form": ["Ga159–Si11", "C160–Si15"], "bonds_to_break": ["Ga159–C160"]}, "outcome": "No barrier was found along this path. DFT followed it downhill to the reacted state. It starts 0.25 eV below the reactants apart, with the gas's nearest atom 2.7 Å from one of the surface's. The gas can also stay whole, as the adsorbed complex, and the barrier from that is unknown.", "values": [{"quantity": "barrier from the path's start to its end", "definition": "No saddle was found, in r²SCAN+rVV10. The other methods didn't test that.", "eV": {"r²SCAN+rVV10": 0.0}}, {"quantity": "adsorption energy", "definition": "The energy of the adsorbed complex less that of the reactants apart. It's negative where the gas binds, before it reacts. Only places near the reacting sites were searched.", "eV": {"r²SCAN+rVV10": -1.09, "HSE06-D3(BJ)": -1.19, "rev-vdW-DF2": -1.21, "RPBE": 0.03}, "agreement": "The slab's 3 methods with dispersion agree on the sign, and span 0.12 eV, or 11% of r²SCAN+rVV10's value."}, {"quantity": "reaction energy", "definition": "The energy of the path's end less that of the reactants apart. It's negative where the step releases energy. The product is the minimum in which this path ends, and may not be the lowest.", "eV": {"r²SCAN+rVV10": -3.22, "HSE06-D3(BJ)": -3.41, "rev-vdW-DF2": -3.19, "RPBE": -2.13}, "agreement": "The slab's 3 methods with dispersion agree on the sign, and span 0.22 eV, or 7% of r²SCAN+rVV10's value. RPBE, without dispersion, has the same sign as r²SCAN+rVV10."}, {"quantity": "reaction energy to the lowest product found", "definition": "The same equation's energy, to the lowest product of a separate search over sites and conformers, which a learned potential proposed and DFT relaxed. No path to that product was calculated. This case's series take this value. Its route or site, before it relaxed: Ga(C₂H₅)₂ goes to a surface Si atom and C₂H₅ to the other. In it Si11 is bonded to C160, Si23, Si27 and Si12; Si15 is bonded to Si31, Si27, Ga159 and Si16; Ga159 is bonded to C167, C174 and Si15; C160 is bonded to H166, H165, C161 and Si11. It's the lower of the two in r²SCAN+rVV10, but in RPBE the product of the plain reaction energy lies lower.", "eV": {"r²SCAN+rVV10": -3.28, "HSE06-D3(BJ)": -3.47, "rev-vdW-DF2": -3.24, "RPBE": -2.07}, "agreement": "The slab's 3 methods with dispersion agree on the sign, and span 0.23 eV, or 7% of r²SCAN+rVV10's value. RPBE, without dispersion, has the same sign as r²SCAN+rVV10."}], "notes": ["HSE06-D3(BJ)'s values are less sure, since the program warned of the adsorbed complex (dispersion reference change)."], "states": {"about": "All of these are r²SCAN+rVV10's, unless a key names another method. An atom's number is its place in the cell, and a bonded neighbour is any atom within about 1.3 times the sum of the covalent radii, which at a saddle can be a mere contact. Energies count from the surface before the step, with any arriving gas far away. Stiff vibrations are the harmonic ones above 1300 cm⁻¹, of the atoms around the reacting bonds alone. Bader's charges are left out where their basins were doubtful, and on a slab with covalent bonds between like atoms, where their signs can mislead. Löwdin's are on another scale, and are too positive by the electrons that their orbitals miss, as their mean shows. Atoms' moments are Hirshfeld's. A slab's gap and edges are those of the whole thin slab at its k-points, surface states and underside included, so they aren't the material's own. Those points omit Γ, so they can overstate even the slab's gap, and serve only to compare states. Where a molecule has no bound empty level, its LUMO is a state of its box. The dipole is the whole cell's, and is positive where its positive end is on top.", "in_order": [{"state": "the surface before the step", "is": "a minimum", "bonded_neighbours_Å": {"Si11": "Si27 2.34, Si23 2.34, Si12 2.40", "Si15": "Si31 2.34, Si27 2.34, Si16 2.40"}, "loewdin_charges_e": {"Si11": 0.03, "Si15": 0.02, "mean of all atoms": 0.04}, "moments_muB": {"cell": 0.0, "Si15": -0.57, "Si11": 0.57}, "gap_eV": {"r²SCAN+rVV10": 1.24, "HSE06-D3(BJ)": 1.55}, "band_edges_from_the_vacuum_eV": {"r²SCAN+rVV10": {"highest_filled": -5.13, "lowest_empty": -3.89}, "HSE06-D3(BJ)": {"highest_filled": -5.3, "lowest_empty": -3.74}}, "dipole_e_Å": 0.19}, {"state": "the arriving gas", "is": "a molecule of GaC₆H₁₅", "lengths_Å": {"Ga159–C160": 1.97}, "stiff_vibrations_per_cm": [1448, 3007, 3053], "bonded_neighbours_Å": {"Ga159": "C167 1.97, C160 1.97, C174 1.97", "C160": "H165 1.09, H166 1.10, C161 1.53, Ga159 1.97"}, "loewdin_charges_e": {"Ga159": 0.89, "C160": -0.57, "mean of all atoms": 0.03}, "homo_lumo_gap_eV": {"r²SCAN+rVV10": 4.66, "HSE06-D3(BJ)": 5.38}}, {"state": "the adsorbed complex", "is": "a minimum off the path, the lowest that was found with the gas whole, which may lie at another site", "energy_eV": -1.09, "lengths_Å": {"Ga159–C160": 2.04, "Ga159–Si15": 2.5, "H163–Si11": 1.94}, "stiff_vibrations_per_cm": [1423, 2985, 3025], "bonded_neighbours_Å": {"Si11": "Si27 2.31, Si23 2.33, Si12 2.40", "Si15": "Si27 2.37, Si31 2.37, Si16 2.41, Ga159 2.50", "Ga159": "C174 2.00, C167 2.00, C160 2.04, Si15 2.50", "C160": "H166 1.10, H165 1.10, C161 1.51, Ga159 2.04", "H163": "C161 1.15"}, "loewdin_charges_e": {"Si11": 0.28, "Si15": -0.04, "Ga159": 0.51, "C160": -0.54, "H163": 0.11, "mean of all atoms": 0.04}, "gap_eV": {"r²SCAN+rVV10": 1.03, "HSE06-D3(BJ)": 1.49}, "dipole_e_Å": -0.08, "other_bonds_since_the_reactants": "Si15–Ga159 formed"}, {"state": "the path's start", "is": "no minimum, but the point from which DFT's free relaxation began, as the potential's search placed it", "energy_eV": -0.25, "lengths_Å": {"Ga159–Si11": 4.32, "C160–Si15": 4.06, "Ga159–C160": 1.98}}, {"state": "the path's end", "is": "a minimum", "energy_eV": -3.22, "lengths_Å": {"Ga159–Si11": 2.41, "C160–Si15": 1.9, "Ga159–C160": 3.47}, "stiff_vibrations_per_cm": [1439, 2974, 3026], "bonded_neighbours_Å": {"Si11": "Si23 2.36, Si27 2.37, Si12 2.41, Ga159 2.41", "Si15": "C160 1.90, Si27 2.35, Si31 2.36, Si16 2.42", "Ga159": "C174 1.97, C167 1.98, Si11 2.41", "C160": "H166 1.10, H165 1.10, C161 1.53, Si15 1.90"}, "loewdin_charges_e": {"Si11": -0.07, "Si15": 0.33, "Ga159": 0.62, "C160": -0.49, "mean of all atoms": 0.04}, "gap_eV": {"r²SCAN+rVV10": 1.97, "HSE06-D3(BJ)": 2.42}, "dipole_e_Å": 0.54}]}, "structures": {"about": "Positions in Å of the reacting groups and the atoms that hold them, with the vacuum along +z. The slab is periodic in its plane, so two bonded atoms may be printed a cell apart. The minima and saddles are r²SCAN+rVV10's.", "the path's start": "Si11 8.42 7.68 14.97; Si12 10.82 7.68 15.00; Si15 8.43 11.55 14.92; Si16 10.82 11.54 14.99; Si23 7.79 5.76 13.77; Si27 7.76 9.60 13.80; Si31 7.79 13.47 13.76; Ga159 7.98 8.03 19.26; C160 8.14 9.89 18.62; C161 8.08 10.84 19.83; H162 8.10 11.89 19.54; H163 7.16 10.69 20.41; H164 8.92 10.67 20.51; H165 9.07 10.05 18.07; H166 7.31 10.12 17.94; C167 9.56 6.98 19.81; C168 9.84 7.29 21.29; H169 10.68 6.72 21.68; H170 10.08 8.35 21.44; H171 8.98 7.06 21.92; H172 9.37 5.91 19.68; H173 10.44 7.23 19.20; C174 6.21 7.28 19.70; C175 5.79 6.16 18.73; H176 4.83 5.72 18.99; H177 5.70 6.53 17.70; H178 6.52 5.35 18.71; H179 6.26 6.87 20.71; H180 5.45 8.07 19.72", "the path's end": "Si11 8.41 7.69 15.05; Si12 10.82 7.69 14.96; Si15 8.37 11.50 15.01; Si16 10.79 11.53 14.99; Si23 7.80 5.79 13.78; Si27 7.82 9.59 13.75; Si31 7.78 13.44 13.80; Ga159 7.85 7.92 17.38; C160 7.64 11.33 16.76; C161 7.70 12.58 17.64; H162 8.72 12.97 17.72; H163 7.07 13.37 17.23; H164 7.35 12.37 18.65; H165 8.19 10.51 17.24; H166 6.60 10.99 16.65; C167 9.30 8.48 18.59; C168 8.82 9.11 19.90; H169 9.66 9.37 20.56; H170 8.26 10.03 19.72; H171 8.16 8.44 20.45; H172 9.88 7.57 18.80; H173 9.99 9.14 18.06; C174 6.04 7.48 18.02; C175 5.60 6.08 17.59; H176 4.57 5.87 17.89; H177 5.65 5.96 16.51; H178 6.23 5.30 18.03; H179 6.01 7.59 19.11; H180 5.36 8.24 17.62"}, "run_times": ["relaxations with the learned potential PET-MAD and D3(BJ) (158 atoms): 51 s on 8 vCPUs (AMD EPYC).", "r²SCAN+rVV10 relaxation in our DFT code, with the learned potential PET-MAD choosing the steps, 11 runs (158 to 180 atoms): 43 to 1,158 s each on 16 vCPUs (AMD EPYC, Intel Xeon).", "r²SCAN+rVV10 single point in our DFT code, with a search for lower electronic states, 13 runs (158 to 180 atoms): 166 to 349 s each on 16 vCPUs (AMD EPYC, AMD EPYC 9755).", "search for the step's paths with the learned potential PET-MAD and D3(BJ) (180 atoms): 4,885 s on 16 vCPUs (AMD EPYC).", "r²SCAN+rVV10 relaxation of a molecule in our DFT code, with the learned potential PET-MAD choosing the steps (22 atoms): 70 s on 8 vCPUs (AMD EPYC).", "r²SCAN+rVV10 single point of a molecule in our DFT code, with a search for lower electronic states (22 atoms): 33 s on 8 vCPUs (AMD EPYC).", "r²SCAN+rVV10 search for saddles and their ends in our DFT code, with the learned potential PET-MAD choosing the steps (180 atoms): 3,160 s on 16 vCPUs (Intel Xeon).", "search for the lowest product with the learned potential PET-MAD and D3(BJ) (180 atoms): 637 s on 16 vCPUs (AMD EPYC).", "rev-vdW-DF2 single point in our DFT code, with a search for lower electronic states, 2 runs (158 to 180 atoms): 109 to 124 s each on 16 vCPUs (AMD EPYC).", "RPBE single point in our DFT code, with a search for lower electronic states, 2 runs (158 to 180 atoms): 158 to 273 s each on 16 vCPUs (AMD EPYC, AMD EPYC 9755).", "HSE06-D3(BJ) single point in our DFT code, with a search for lower electronic states, 2 runs (158 to 180 atoms): 21 to 30 s each on one H100.", "ωB97M-V single point in our DFT code, with a search for lower electronic states (180 atoms): 95 s on one H100.", "rev-vdW-DF2 single point of a molecule in our DFT code, with a search for lower electronic states (22 atoms): 21 s on 8 vCPUs (AMD EPYC).", "RPBE single point of a molecule in our DFT code, with a search for lower electronic states (22 atoms): 14 s on 8 vCPUs (AMD EPYC).", "HSE06-D3(BJ) single point of a molecule in our DFT code, with a search for lower electronic states (22 atoms): 16 s on one H200.", "rev-vdW-DF2 single points on 2 structures in our DFT code, with a search for lower electronic states (180 atoms): 277 s on 16 vCPUs (Intel Xeon).", "RPBE single points on 2 structures in our DFT code, with a search for lower electronic states (180 atoms): 171 s on 16 vCPUs (AMD EPYC).", "HSE06-D3(BJ) single points on 2 structures in our DFT code, with a search for lower electronic states (180 atoms): 5,106 s on 16 vCPUs (Intel Xeon).", "r²SCAN+rVV10 force constants by finite differences in our DFT code, 3 runs (158 to 180 atoms): 1,373 to 5,017 s each on 16 vCPUs (AMD EPYC, Intel Xeon).", "r²SCAN+rVV10 force constants by finite differences in our DFT code (22 atoms): 236 s on 8 vCPUs (AMD EPYC)."]}